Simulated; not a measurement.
{"formula": "TiNi3", "space_group": "P6_3/mmc", "property": "the elastic constants, and the bulk, shear and Young's moduli", "method": {"name": "small strains, starting from the crystal as relaxed in BLYP", "program": "our DFT code", "run_in": "BLYP", "as_run": ["Our DFT code strained the relaxed crystal, in BLYP."], "in_general": "The cell is strained slightly along each independent direction, its atoms are relaxed, and the elastic constants are read from the stresses, in the ground state's own method and magnetic order. The moduli are Hill's means for a dense polycrystal at 0 K. They say how a perfect crystal gives at first, and nothing of when it yields or breaks. Our DFT code, VASP or ABINIT gives the forces and stresses, and our own scripts fit the constants to them. Outside our DFT code they also relax the atoms, and they correct VASP's stress for its cutoff."}, "notes": ["Our DFT code strained the relaxed crystal, in BLYP."], "structure": {"cell": {"a": 5.175, "c": 8.456}, "sites": [["Ti", "2a", 0, 0, 0], ["Ti", "2c", "1/3", "2/3", 0.25], ["Ni", "6g", 0.5, 0, 0], ["Ni", "6h", 0.8287, 0.6574, 0.25]], "relaxed_in": "BLYP", "starting_structure": "a measured one from the Crystallography Open Database"}, "values": {"bulk_modulus_in_GPa": 171, "shear_modulus_in_GPa": 82, "Young's_modulus_in_GPa": 211}, "notes_on_the_results": {"notes": ["Elastic constants in GPa (atoms relaxed under strains of about 2%, x along a and y in the plane of a and b): C₁₁ = 290, C₁₂ = 118, C₁₃ = 106, C₃₃ = 303, C₄₄ = 70.4.", "A polycrystal, by Hill's mean: bulk modulus 171 GPa, shear modulus 81.7 GPa, Young's modulus 211 GPa, Poisson's ratio 0.29."]}, "run_times": {"this_calculation": ["Our DFT code, BLYP relaxation in a fixed cell for the elastic constants, 4 runs (16 atoms, 1,352 k-points, 3 steps): 22 s to 4.8 min each on 16 vCPUs, summing to 8.6 min."]}}